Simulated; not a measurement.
{"material": "Si/Si₀.₈₁₂₅Ge₀.₀₉₃₇₅Sn₀.₀₉₃₇₅ on Si(001)", "family": "junctions of silicon, germanium and tin", "design": {"substrate": "Si", "face": "001", "first": "Si", "second": "Si0.8125Ge0.09375Sn0.09375"}, "junction": "Si/Si₀.₈₁₂₅Ge₀.₀₉₃₇₅Sn₀.₀₉₃₇₅ on Si(001)", "substrate": "Si", "face": "001", "method": "VASP. Each layer is strained to the substrate's lattice and relaxed in r²SCAN+rVV10. Its band edges are HSE06's, plus the shift that spin–orbit coupling gives the valence edge in r²SCAN. A superlattice of the two, relaxed in r²SCAN, lines them up. An alloy's conduction edge is the centre of its lowest unfolded valley. Its valence edge comes from the centre of its cell's three top levels, split again by the standard three-band formula, with its parents' calculated splitting under this strain and the cell's own strength of spin–orbit coupling.", "check_against_measurements": {"summary": "Against 19 measured junctions on (001), the barrier for holes missed by 0.10 eV on average, which passed narrowly. Most were measured by only one laboratory each, 17 have pure silicon as one side, and only three differ in tin, by up to 10%. The four barriers for electrons all join silicon to alloys with at most 35% germanium, so those in germanium-rich or tin alloys are unchecked, as are junctions of germanium with its tin alloys, the (110) face and the gaps.", "properties": {"barrier for holes": {"bar": "met", "least_change_taken_as_resolved": "0.2 eV"}, "barrier for electrons": {"bar": "missed, with only four measured junctions against the six needed, though those were 0.05 eV off on average", "least_change_taken_as_resolved": "0.2 eV"}}}, "limits": "The atoms are at rest and the interfaces abrupt. Each layer is taken as coherent and uniform, whether or not it could be grown so. This method's gaps are mostly too small, by up to about 0.3 eV in cubic III–V compounds, 0.5 in cubic II–VI ones and 0.9 in ZnO, so it can close a narrow gap that is really open. Against the centre of the top levels in cells of 256 atoms, in r²SCAN without spin–orbit coupling, an alloy's valence edge was mostly within 0.04 eV, but up to 0.12 too low in alloys of very unlike anions, whose highest, partly localised level lay up to 0.18 above it. The small cell also mixes the valleys, so the conduction edge can lie 0.3 eV above the cell's lowest level, and is then uncertain by about 0.1.", "definition": "A barrier is the step in energy that a carrier meets in passing from the first layer into the second, as the mean of the superlattice's two interfaces. For electrons it is the second layer's conduction edge less the first's, and for holes the first layer's valence edge less the second's.", "barriers_eV": {"HSE06": {"electrons": -0.001, "holes": -0.458}, "HSE06 with spin–orbit coupling": {"electrons": -0.001, "holes": -0.507}}, "alignment_as_calculated": "of type I, with both carriers in the second layer, though its smaller barrier is near enough to zero for the method's error to change the type", "first_layer": {"material": "Si", "cell": "four atoms", "unstrained_a_by_Vegards_law_A": 5.432, "mean_strain_in_plane_percent": 0.0, "strain_along_growth_axis_percent": 0.0, "mean_tensile_stress_in_plane_GPa": 0.0, "mean_bond_lengths_A": {"Si–Si": 2.352}, "band_gap_eV": {"HSE06": 1.138, "HSE06 with spin–orbit coupling": 1.123}, "HSE06_valleys_above_conduction_edge_eV": {"Δ": [-0.0, -0.0, 0.0], "X": [0.15, 0.15, 0.15], "L": [1.1, 1.1, 1.1, 1.1], "Γ": [2.18]}, "r2SCAN_splitting_of_top_two_valence_bands_eV": 0.0, "structure_before_relaxing": {"cell_A": [[3.841, 0.0, 0.0], [0.0, 3.841, 0.0], [0.0, 0.0, 5.432]], "symbols": ["Si", "Si", "Si", "Si"], "positions_A": [[0.0, 0.0, 0.679], [1.92, 0.0, 2.037], [1.92, 1.92, 3.395], [0.0, 1.92, 4.753]]}, "structure_after_relaxing": {"cell_A": [[3.841, 0.0, 0.0], [0.0, 3.841, 0.0], [0.0, 0.0, 5.432]], "symbols": ["Si", "Si", "Si", "Si"], "positions_A": [[0.0, 0.0, 0.679], [1.92, 0.0, 2.037], [1.92, 1.92, 3.395], [0.0, 1.92, 4.753]]}}, "second_layer": {"material": "Si0.8125Ge0.09375Sn0.09375", "cell": "one special quasirandom structure of 32 atoms", "unstrained_a_by_Vegards_law_A": 5.555, "mean_strain_in_plane_percent": -2.21, "strain_along_growth_axis_percent": 1.65, "mean_tensile_stress_in_plane_GPa": -3.7, "mean_bond_lengths_A": {"Ge–Ge": 2.422, "Si–Ge": 2.391, "Si–Si": 2.348, "Si–Sn": 2.509, "Sn–Sn": 2.675}, "band_gap_eV": {"HSE06": 0.679, "HSE06 with spin–orbit coupling": 0.614}, "HSE06_valleys_above_conduction_edge_eV": {"Δ": [0.0, 0.0, 0.27], "X": [0.09, 0.08, 0.33], "L": [0.88, 0.91, 0.9, 0.91], "Γ": [2.02]}, "splitting_of_top_two_valence_bands_from_its_parents_under_this_strain_eV": 0.099, "small_cells_own_highest_level_above_the_valence_edge_eV": 0.063, "structure_before_relaxing": {"cell_A": [[7.682, 0.0, 0.0], [0.0, 7.682, 0.0], [0.0, 0.0, 11.346]], "symbols": ["Si", "Si", "Si", "Si", "Si", "Si", "Si", "Si", "Si", "Si", "Ge", "Si", "Sn", "Si", "Si", "Si", "Si", "Si", "Si", "Si", "Si", "Sn", "Si", "Si", "Si", "Ge", "Si", "Ge", "Si", "Sn", "Si", "Si"], "positions_A": [[0.0, 0.0, 0.709], [1.92, 0.0, 2.127], [1.92, 1.92, 3.546], [0.0, 1.92, 4.964], [0.0, 0.0, 6.382], [1.92, 0.0, 7.801], [1.92, 1.92, 9.219], [0.0, 1.92, 10.637], [0.0, 3.841, 0.709], [1.92, 3.841, 2.127], [1.92, 5.762, 3.546], [0.0, 5.762, 4.964], [0.0, 3.841, 6.382], [1.92, 3.841, 7.801], [1.92, 5.762, 9.219], [0.0, 5.762, 10.637], [3.841, 0.0, 0.709], [5.762, 0.0, 2.127], [5.762, 1.92, 3.546], [3.841, 1.92, 4.964], [3.841, 0.0, 6.382], [5.762, 0.0, 7.801], [5.762, 1.92, 9.219], [3.841, 1.92, 10.637], [3.841, 3.841, 0.709], [5.762, 3.841, 2.127], [5.762, 5.762, 3.546], [3.841, 5.762, 4.964], [3.841, 3.841, 6.382], [5.762, 3.841, 7.801], [5.762, 5.762, 9.219], [3.841, 5.762, 10.637]]}, "structure_after_relaxing": {"cell_A": [[7.682, 0.0, 0.0], [0.0, 7.682, 0.0], [0.0, 0.0, 11.293]], "symbols": ["Si", "Si", "Si", "Si", "Si", "Si", "Si", "Si", "Si", "Si", "Ge", "Si", "Sn", "Si", "Si", "Si", "Si", "Si", "Si", "Si", "Si", "Sn", "Si", "Si", "Si", "Ge", "Si", "Ge", "Si", "Sn", "Si", "Si"], "positions_A": [[0.024, 0.007, 0.733], [1.937, 0.029, 2.075], [1.938, 1.906, 3.451], [0.028, 1.807, 4.781], [0.117, 0.006, 6.246], [1.919, 0.003, 7.751], [1.938, 1.896, 9.191], [0.053, 1.913, 10.643], [0.047, 3.834, 0.706], [1.922, 3.812, 2.09], [1.915, 5.776, 3.425], [0.006, 5.878, 4.801], [0.09, 3.839, 6.256], [2.017, 3.837, 7.86], [1.942, 5.785, 9.186], [0.056, 5.768, 10.648], [3.818, 0.004, 0.729], [5.741, 0.006, 2.082], [5.734, 1.878, 3.511], [3.797, 1.916, 4.894], [3.732, 0.028, 6.284], [5.775, 0.006, 7.767], [5.759, 1.886, 9.429], [3.799, 1.896, 10.659], [3.8, 3.837, 0.706], [5.765, 3.838, 2.107], [5.756, 5.806, 3.491], [3.822, 5.762, 4.916], [3.73, 3.81, 6.291], [5.655, 3.834, 7.892], [5.756, 5.795, 9.424], [3.796, 5.786, 10.665]]}}, "superlattice_before_relaxing": {"cell_A": [[7.682, 0.0, 0.0], [0.0, 7.682, 0.0], [0.0, 0.0, 33.236]], "symbols": ["Si", "Si", "Si", "Si", "Si", "Si", "Si", "Si", "Si", "Si", "Si", "Si", "Si", "Si", "Si", "Si", "Si", "Si", "Si", "Si", "Si", "Si", "Si", "Si", "Si", "Si", "Si", "Si", "Si", "Si", "Si", "Si", "Si", "Si", "Si", "Si", "Si", "Si", "Si", "Si", "Si", "Si", "Si", "Si", "Si", "Si", "Si", "Si", "Si", "Si", "Si", "Si", "Si", "Si", "Si", "Si", "Si", "Si", "Ge", "Si", "Sn", "Si", "Si", "Si", "Si", "Si", "Si", "Si", "Si", "Sn", "Si", "Si", "Si", "Ge", "Si", "Ge", "Si", "Sn", "Si", "Si", "Si", "Si", "Si", "Si", "Si", "Si", "Ge", "Si", "Si", "Si", "Si", "Si", "Si", "Ge", "Si", "Ge"], "positions_A": [[0.0, 0.0, 0.679], [1.92, 0.0, 2.037], [1.92, 1.92, 3.395], [0.0, 1.92, 4.753], [0.0, 0.0, 6.111], [1.92, 0.0, 7.469], [1.92, 1.92, 8.827], [0.0, 1.92, 10.185], [0.0, 0.0, 11.543], [1.92, 0.0, 12.901], [1.92, 1.92, 14.259], [0.0, 1.92, 15.617], [0.0, 3.841, 0.679], [1.92, 3.841, 2.037], [1.92, 5.762, 3.395], [0.0, 5.762, 4.753], [0.0, 3.841, 6.111], [1.92, 3.841, 7.469], [1.92, 5.762, 8.827], [0.0, 5.762, 10.185], [0.0, 3.841, 11.543], [1.92, 3.841, 12.901], [1.92, 5.762, 14.259], [0.0, 5.762, 15.617], [3.841, 0.0, 0.679], [5.762, 0.0, 2.037], [5.762, 1.92, 3.395], [3.841, 1.92, 4.753], [3.841, 0.0, 6.111], [5.762, 0.0, 7.469], [5.762, 1.92, 8.827], [3.841, 1.92, 10.185], [3.841, 0.0, 11.543], [5.762, 0.0, 12.901], [5.762, 1.92, 14.259], [3.841, 1.92, 15.617], [3.841, 3.841, 0.679], [5.762, 3.841, 2.037], [5.762, 5.762, 3.395], [3.841, 5.762, 4.753], [3.841, 3.841, 6.111], [5.762, 3.841, 7.469], [5.762, 5.762, 8.827], [3.841, 5.762, 10.185], [3.841, 3.841, 11.543], [5.762, 3.841, 12.901], [5.762, 5.762, 14.259], [3.841, 5.762, 15.617], [0.024, 0.007, 17.029], [1.937, 0.029, 18.371], [1.938, 1.906, 19.747], [0.028, 1.807, 21.077], [0.117, 0.006, 22.542], [1.919, 0.003, 24.047], [1.938, 1.896, 25.487], [0.053, 1.913, 26.939], [0.047, 3.834, 17.002], [1.922, 3.812, 18.386], [1.915, 5.776, 19.721], [0.006, 5.878, 21.097], [0.09, 3.839, 22.552], [2.017, 3.837, 24.156], [1.942, 5.785, 25.482], [0.056, 5.768, 26.944], [3.818, 0.004, 17.025], [5.741, 0.006, 18.378], [5.734, 1.878, 19.807], [3.797, 1.916, 21.19], [3.732, 0.028, 22.58], [5.775, 0.006, 24.063], [5.759, 1.886, 25.725], [3.799, 1.896, 26.955], [3.8, 3.837, 17.002], [5.765, 3.838, 18.403], [5.756, 5.806, 19.787], [3.822, 5.762, 21.212], [3.73, 3.81, 22.587], [5.655, 3.834, 24.188], [5.756, 5.795, 25.72], [3.796, 5.786, 26.961], [0.024, 0.007, 28.322], [1.937, 0.029, 29.664], [1.938, 1.906, 31.04], [0.028, 1.807, 32.37], [0.047, 3.834, 28.295], [1.922, 3.812, 29.68], [1.915, 5.776, 31.014], [0.006, 5.878, 32.39], [3.818, 0.004, 28.318], [5.741, 0.006, 29.671], [5.734, 1.878, 31.1], [3.797, 1.916, 32.483], [3.8, 3.837, 28.295], [5.765, 3.838, 29.696], [5.756, 5.806, 31.08], [3.822, 5.762, 32.505]]}, "superlattice_after_relaxing": {"cell_A": [[7.682, 0.0, 0.0], [0.0, 7.682, 0.0], [0.0, 0.0, 33.236]], "symbols": ["Si", "Si", "Si", "Si", "Si", "Si", "Si", "Si", "Si", "Si", "Si", "Si", "Si", "Si", "Si", "Si", "Si", "Si", "Si", "Si", "Si", "Si", "Si", "Si", "Si", "Si", "Si", "Si", "Si", "Si", "Si", "Si", "Si", "Si", "Si", "Si", "Si", "Si", "Si", "Si", "Si", "Si", "Si", "Si", "Si", "Si", "Si", "Si", "Si", "Si", "Si", "Si", "Si", "Si", "Si", "Si", "Si", "Si", "Ge", "Si", "Sn", "Si", "Si", "Si", "Si", "Si", "Si", "Si", "Si", "Sn", "Si", "Si", "Si", "Ge", "Si", "Ge", "Si", "Sn", "Si", "Si", "Si", "Si", "Si", "Si", "Si", "Si", "Ge", "Si", "Si", "Si", "Si", "Si", "Si", "Ge", "Si", "Ge"], "positions_A": [[-0.005, 0.006, 0.621], [1.917, 0.005, 1.987], [1.915, 1.922, 3.356], [0.004, 1.921, 4.732], [0.001, -0.003, 6.087], [1.921, -0.001, 7.449], [1.92, 1.92, 8.812], [-0.001, 1.919, 10.175], [-0.001, -0.001, 11.541], [1.917, -0.001, 12.91], [1.914, 1.921, 14.275], [-0.016, 1.917, 15.632], [-0.012, 3.835, 0.622], [1.918, 3.836, 1.98], [1.921, 5.76, 3.345], [0.002, 5.761, 4.716], [0.001, 3.845, 6.088], [1.921, 3.843, 7.45], [1.921, 5.763, 8.813], [-0.0, 5.763, 10.174], [0.001, 3.843, 11.534], [1.913, 3.843, 12.911], [1.912, 5.762, 14.28], [-0.01, 5.765, 15.653], [3.848, 0.031, 0.642], [5.767, 0.011, 2.0], [5.768, 1.92, 3.374], [3.837, 1.921, 4.721], [3.838, -0.001, 6.082], [5.759, -0.001, 7.447], [5.759, 1.921, 8.813], [3.838, 1.921, 10.18], [3.838, -0.001, 11.544], [5.76, -0.003, 12.904], [5.762, 1.926, 14.252], [3.851, 1.93, 15.618], [3.855, 3.81, 0.637], [5.765, 3.83, 2.005], [5.761, 5.763, 3.353], [3.839, 5.761, 4.715], [3.839, 3.842, 6.083], [5.759, 3.842, 7.449], [5.758, 5.762, 8.814], [3.838, 5.762, 10.179], [3.835, 3.843, 11.544], [5.764, 3.845, 12.895], [5.764, 5.757, 14.269], [3.844, 5.753, 15.63], [-0.023, 0.011, 17.017], [1.944, 0.032, 18.306], [1.939, 1.899, 19.716], [0.038, 1.803, 21.075], [0.123, 0.005, 22.548], [1.92, 0.003, 24.059], [1.944, 1.891, 25.504], [0.063, 1.912, 26.955], [0.001, 3.83, 16.999], [1.916, 3.809, 18.348], [1.915, 5.781, 19.686], [0.016, 5.881, 21.094], [0.093, 3.839, 22.559], [2.02, 3.836, 24.174], [1.948, 5.789, 25.499], [0.066, 5.769, 26.959], [3.855, 0.006, 16.965], [5.726, 0.007, 18.392], [5.729, 1.873, 19.828], [3.784, 1.914, 21.192], [3.725, 0.028, 22.587], [5.775, 0.006, 24.073], [5.755, 1.88, 25.753], [3.792, 1.882, 26.994], [3.834, 3.836, 17.001], [5.761, 3.837, 18.439], [5.751, 5.811, 19.805], [3.809, 5.763, 21.214], [3.724, 3.809, 22.595], [5.651, 3.833, 24.207], [5.752, 5.799, 25.747], [3.789, 5.798, 26.999], [0.041, 0.006, 28.341], [1.909, 0.026, 29.756], [1.918, 1.926, 31.126], [-0.006, 1.922, 32.482], [0.063, 3.834, 28.309], [1.922, 3.813, 29.726], [1.895, 5.754, 31.109], [-0.03, 5.76, 32.505], [3.808, 0.003, 28.399], [5.78, 0.004, 29.703], [5.769, 1.901, 31.099], [3.851, 1.918, 32.476], [3.789, 3.837, 28.316], [5.77, 3.837, 29.679], [5.794, 5.781, 31.08], [3.88, 5.764, 32.502]]}, "run_times": ["r²SCAN+rVV10 relaxation of a strained layer in VASP, 2 runs (4 to 32 atoms): 43 to 870 s each on 16 vCPUs (AMD EPYC).", "r²SCAN and HSE06 levels of a strained layer in VASP, 2 runs (4 to 32 atoms): 32 to 951 s each on 16 vCPUs (AMD EPYC, Intel Xeon).", "r²SCAN levels of a strained layer, without and with spin–orbit coupling, in VASP, 2 runs (4 to 32 atoms): 29 to 329 s each on 16 vCPUs (AMD EPYC, Intel Xeon).", "r²SCAN relaxation of the superlattice in VASP (96 atoms): 484 s on 60 vCPUs (AMD EPYC)."]}